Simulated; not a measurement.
{"formula": "Cu2GeS3", "space_group": "Cc", "property": "an insulator's quasiparticle gap, with spin–orbit coupling", "method": {"name": "G₀W₀ with spin–orbit coupling, starting from the crystal as relaxed in r²SCAN", "program": "dft", "run_in": "G₀W₀ with spin–orbit coupling", "as_run": ["G₀W₀ from r²SCAN, by the DFT code, on the structure that r²SCAN relaxed in the DFT code, with the screening's full dependence on frequency and without phonons. Each band edge is then moved as spin–orbit coupling moves it in r²SCAN."], "by_quantity": ["band gap, least direct gap: G₀W₀ from r²SCAN, plus r²SCAN's shift by spin–orbit coupling"], "in_general": "One step of many-body perturbation theory corrects the band edges, usually r²SCAN's. With elements beyond Ni, each then moves as spin–orbit coupling moves it in r²SCAN. Excitons and phonons are left out. On 23 heavy-atom crystals it missed measured gaps by 0.2 eV on average and 0.9 at worst, mostly too wide. Beyond those, CsF's was 0.8 too narrow. Those tests extrapolated the basis, where this calculation takes the DFT code's correction for it, and their errors needn't hold where compact d or f levels form a band edge. The DFT code calculates the quasiparticle levels, and r²SCAN's with and without the coupling. Our own scripts extrapolate the first in k-points, apply the DFT code's correction for the incomplete basis, interpolate them onto the crystal's denser bands, and add the coupling's effect.", "caveats": ["No parameter was fitted to measurement, but r²SCAN is G₀W₀'s usual start here because it came nearest to measured gaps in tests, which may have included this crystal."]}, "notes": ["G₀W₀ from r²SCAN, by the DFT code, on the structure that r²SCAN relaxed in the DFT code, with the screening's full dependence on frequency and without phonons. Each band edge is then moved as spin–orbit coupling moves it in r²SCAN."], "caution": "Some of these results are doubtful; see the notes after them.", "values": {"band_gap_by_G₀W₀_plus_r²SCAN's_shift_by_spin–orbit_coupling_in_eV": 1.02, "least_direct_gap_by_G₀W₀_plus_r²SCAN's_shift_by_spin–orbit_coupling_in_eV": 1.02, "excess_of_the_least_direct_gap_over_the_band_gap_by_G₀W₀_plus_r²SCAN's_shift_by_spin–orbit_coupling_in_eV": 0}, "structure": {"cell": {"a": 6.423, "b": 11.211, "c": 6.443, "beta": 109.05}, "sites": [["Cu", "4a", 0, 0.0848, 0], ["Cu", "4a", 0.0043, 0.2521, 0.4993], ["Ge", "4a", 0.02, 0.4126, 0.0186], ["S", "4a", 0.3796, 0.0824, 0.1328], ["S", "4a", 0.3807, 0.2471, 0.6259], ["S", "4a", 0.384, 0.4155, 0.1243]], "relaxed_in": "r²SCAN", "starting_structure": "a calculated one from the Materials Project"}, "notes_on_the_results": {"notes": ["Band gap in G₀W₀, with spin–orbit coupling: 1.02 eV, direct, at Γ. Without the coupling the band gap is 1.02 eV. The steps and the error that follow are of that gap.", "In r²SCAN, G₀W₀'s two edge states lie 0.43 eV apart. With bare exact exchange in place of r²SCAN's exchange and correlation they would lie 8.2 eV apart, so screening takes back 7.1 eV. The quasiparticles' weights Z are 0.68 at the top and 0.73 at the bottom.", "Convergence: 64 k-points, with the screening and the empty bands cut off at 100 eV, give an unconverged 0.69 eV between the final edge states. Extrapolating the mesh, from 27 and 64 points, changes that by +0.05 eV. The DFT code's own correction for the incomplete basis, taken from two further runs on that finer mesh, one without it and one with it and with the program's own choice of bands and screening cutoff, changes those states' separation by +0.28 eV. The numerical error is about ±0.25 eV, mostly from the basis. That error's share from the basis isn't measured for this crystal, but is taken as 40% of the correction, and at least 0.25 eV.", "The compact d levels of Cu converge very slowly with the basis in GW, so where they form a band edge, the gap rests on the DFT code's correction for that basis, and may be off by a few tenths of an eV."], "on_the_method": {"caveats": ["The compact d levels of Cu converge very slowly with the basis in GW, so where they form a band edge, the gap rests on the DFT code's correction for that basis, and may be off by a few tenths of an eV.", "The numerical error is about ±0.25 eV, mostly from the basis. That error's share from the basis isn't measured for this crystal, but is taken as 40% of the correction, and at least 0.25 eV."], "uncertainty_of_the_calculation": {"band gap": "0.25 eV"}}}, "run_times": {"this_calculation": ["G₀W₀@r²SCAN quasiparticle energies with their ground state (12 atoms, 3×3×3 k-mesh, 568 bands, 100 eV screening cutoff): 28 s on 16 vCPUs (Intel Xeon).", "G₀W₀@r²SCAN quasiparticle energies with their ground state (12 atoms, 4×4×4 k-mesh, 568 bands, 100 eV screening cutoff): 60 s on 60 vCPUs (AMD EPYC).", "G₀W₀@r²SCAN quasiparticle energies without the basis correction, with their ground state (12 atoms, 4×4×4 k-mesh, 568 bands, 100 eV screening cutoff): 72 s on 16 vCPUs (Intel Xeon).", "G₀W₀@r²SCAN quasiparticle energies with the basis correction, with their ground state (12 atoms, 4×4×4 k-mesh, 365 bands, 100 eV screening cutoff): 76 s on 16 vCPUs (Intel Xeon).", "r²SCAN single point with band energies, 2 runs (12 atoms, 108 k-points): 13 s (bands at 1 k-point) and 20 s (bands at 27 k-points) on 4 vCPUs (AMD EPYC).", "r²SCAN+SOC single point with band energies (12 atoms, 80 k-points, with a search for the band edges over many further k-points): 22 s on 16 vCPUs (AMD EPYC).", "Together these used 1.9 vCPU-hours."]}}